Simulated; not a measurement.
{"formula": "Pd8Sn2Bi", "space_group": "C2/m", "property": "Mössbauer parameters", "of": {"nucleus": "119Sn"}, "method": {"name": "r²SCAN", "program": "dft", "known_error": "In our tests its isomer shifts missed 27 measured ones by 0.12 mm/s on average, and its splittings were typically a quarter off, and too large for tin(II)."}, "notes": ["The parameters are for atoms at rest. Velocities are for the γ ray of 23.87 keV. The splitting has the sign of eQVzz, for the excited level's tabulated quadrupole moment Q of −132 mb (Stone, IAEA, INDC(NDS)-0833, 2021).", "The isomer shift is against CaSnO₃ or SnO₂, from the density at the nucleus by a straight line that is fitted to the measured shifts of 27 sites. How well it ranks similar crystals hasn't been tested.", "Spin–orbit coupling is left out, which can move the gradients at and beside Sn and Bi. In our tests it moved some heavy elements' by next to nothing, and Bi's in Bi₂Se₃ by over half."], "values": {"sites": {"Sn": {"isomer_shift_mm_per_s": 1.57, "quadrupole_splitting_mm_per_s": -0.82, "Vzz_1e21_V_per_m2": 9.12, "asymmetry": 0.74, "Vzz_axis": "at 82° to its shortest bond (to Pd)"}}}, "structure": {"cell": {"a": 14.806, "b": 4.097, "c": 6.474, "beta": 107.85}, "sites": [["Pd", "4i", 0.0925, 0, 0.4666], ["Pd", "4i", 0.1751, 0, 0.9288], ["Pd", "4i", 0.3352, 0, 0.7608], ["Pd", "4i", 0.4669, 0, 0.2676], ["Sn", "4i", 0.296, 0, 0.3298], ["Bi", "2a", 0, 0, 0]], "relaxed_in": "r²SCAN", "starting_structure": "a calculated one from the Alexandria database"}, "ground_state": {"method": "r²SCAN", "program": "dft", "energy_above_hull_meV_per_atom": 50, "magnetic_order": "none"}, "notes_on_the_results": {"notes": ["By Löwdin's projections, Sn's valence shell holds 1.35 s and 2.62 p electrons, of which the p orbital along the axis of Vzz holds 0.81 electrons, and the two across it 0.90 each on average. These counts move charge from anions to cations, so they compare only between sites with like neighbours, and to about 0.03 electron. In our tests an imbalance of under 0.2 electron followed the gradient poorly. In a few test crystals an s electron was worth about +3.6 mm/s of shift, and a p electron −0.4."]}, "run_times": {"this_property": ["r²SCAN single point with electric field gradients, 2 runs (11 atoms): 11 s (450 k-points) and 57 s (1,080 k-points) on 16 vCPUs.", "r²SCAN single point (11 atoms, 450 k-points): 31 s on 16 vCPUs (Intel Xeon).", "Together these used 26 vCPU-minutes."]}}